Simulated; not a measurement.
{"formula": "TaGa3", "space_group": "Imm2", "property": "relaxed structure and formation energy", "method": {"name": "r²SCAN", "program": "dft", "known_error": "On alloys and other crystals with few anions or none in our tests, it missed measured formation enthalpies by 0.05 eV per atom and volumes by 1.5% on average. Its competing phases and elements may have used any of our builds. Put on one zero, their energies agreed within 0.13 meV per atom in nine of ten, but about one magnetic run in fifty ended in another state."}, "notes": ["A learned potential took the relaxation's first steps, and DFT finished it. No distortion of lower symmetry was looked for, except any that an order of spins or orbitals brings, so the crystal may be unstable against one.", "The values with spin–orbit coupling rest on a further run, with no atom moved. All the others leave it out.", "The hull is built from a list of measured and predicted phases of these elements, in the same method. Most of those were relaxed by a learned potential and then loosely by DFT, which in a few left the potential's cell as it was.", "In our tests the cohesive energies of 22 transition metals missed by 0.4 eV per atom on average, and a compound carries its elements' errors in proportion.", "The states at the Fermi level are averaged over about 0.1 eV.", "A label such as Ga1 counts that element's sites, in the structure's order.", "The formation energy is relative to bcc Ta and α-Ga."], "values": {"formation_energy_eV_per_atom": -0.107, "energy_above_hull_meV_per_atom": 102, "cohesive_energy_eV_per_atom": 4.22, "band_gap_eV": 0.0, "states_at_fermi_level_per_eV_per_atom": 0.4, "unenhanced_sommerfeld_coefficient_mJ_per_K2_per_mol_of_atoms": 0.94, "density_g_per_cm3": 9.99, "volume_Å3_per_atom": 16.21, "magnetic_order": "none", "formation_energy_with_spin_orbit_eV_per_atom": -0.105, "band_gap_with_spin_orbit_eV": 0.0, "states_at_fermi_level_with_spin_orbit_per_eV_per_atom": 0.41, "dimensions_of_bonding": 3, "is_polar": true, "nearest_neighbours_Å": {"Ga–Ga": 2.76, "Ta–Ga": 2.77}, "neighbours": {"Ta": "10 Ga at 2.77 to 2.89 Å and 2 Ta at 2.93 Å [anticuboctahedron]", "Ga1": "8 Ga (2 at 2.76, 4 at 2.87 and 2 at 2.93 Å) and 4 Ta (2 at 2.77 and 2 at 2.89 Å) [anticuboctahedron]", "Ga2": "9 Ga at 2.76 to 2.93 Å and 3 Ta (1 at 2.80 and 2 at 2.81 Å) [anticuboctahedron]"}, "lowest_mixture_of_other_formulas": [{"formula": "Ta5Ga13", "space_group": "Cmmm", "share_of_atoms": 0.9, "formation_energy_eV_per_atom": -0.232, "structure_is_by_analogy": true}, {"formula": "Ga", "share_of_atoms": 0.1}], "energy_above_that_mixture_meV_per_atom": 102}, "measured": ["Measured on TaGa3 (I4/mmm): volume 16.05 Å³/atom (diffraction)."], "structure": {"cell": {"a": 2.934, "b": 9.133, "c": 4.839}, "sites": [["Ta", "2a", 0, 0, 0], ["Ga", "2b", 0, 0.5, 0.0142], ["Ga", "4d", 0, 0.2554, 0.6794]], "relaxed_in": "r²SCAN", "before_relaxation": {"source": "a calculated one from the Alexandria database", "space_group": "Imm2", "cell": {"a": 2.987, "b": 9.245, "c": 4.835}, "sites": [["Ta", "2a", 0, 0, 0], ["Ga", "2b", 0, 0.5, 0.0144], ["Ga", "4d", 0, 0.2559, 0.6751]]}}, "notes_on_the_results": {"notes": ["Another structure of this formula, one from the Materials Project in space group I4/mmm, lies 96 meV per atom below the crystal. That structure has a formation energy of −0.203 eV per atom and 15.6 Å³ per atom, and is listed with 4 atoms in its primitive cell. On its own mesh of k-points, that structure's gap is zero in r²SCAN. The Materials Project or the COD lists a sample in that space group.", "No lower state came from starting with parallel or opposed spins."]}, "run_times": {"relaxation_and_ground_state": ["The learned potential PET-MAD, first guess at the structure, which DFT may not use (4 atoms): 11 s on 4 vCPUs (Intel Xeon).", "r²SCAN single point, 9 runs: from 11 s (4 atoms, 135 k-points, spin-polarised) to 30 s (8 atoms, 240 k-points, spin-polarised, light settings) on 4 vCPUs (Intel Xeon), summing to 2.8 min.", "r²SCAN relaxation (4 atoms, 648 k-points, 6 steps): 27 s on 4 vCPUs (Intel Xeon).", "r²SCAN relaxation (4 atoms, 3,456 k-points, 5 steps): 14 s on 16 vCPUs (AMD EPYC).", "r²SCAN single point with band energies (4 atoms, 648 k-points, bands at 520 k-points): 37 s on 4 vCPUs (Intel Xeon).", "r²SCAN single point with density of states (4 atoms, 2,880 k-points): 9 s on 16 vCPUs (AMD EPYC).", "r²SCAN+SOC single point with density of states (4 atoms, 2,880 k-points): 15 s on 16 vCPUs (AMD EPYC).", "Together these used 26 vCPU-minutes."]}}